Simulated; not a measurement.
{"formula": "NdRu2B2", "space_group": "Fddd", "property": "optical response and colour of a metal", "method": {"name": "r²SCAN", "program": "our DFT code", "known_error": "In our tests on 21 metals, its reflectance near 633 nm missed the measured one by 4 percentage points in the median, but by 19 to 28 in copper, TiN and AuAl₂, and in an earlier test by 38 in VN."}, "notes": ["The spectrum is that of independent particles, without local fields or spin–orbit coupling. The free electrons' damping isn't calculated, but taken as 0.1 eV. The transitions between bands are smeared by 0.1 eV, and their lifetimes, which would smooth peaks and dips, are left out.", "A reflectance is a flat surface's at normal incidence, and the colour is that of its mirror reflection in daylight. They and ε are means over polarisations. The film is free-standing and has that mean ε, and the sunlight is AM1.5G. The sphere is far smaller than the wavelength, and a value for a range is a mean over photon energy.", "The 4f electrons of Nd are held in the core, so every transition from or to them is missing.", "The lowest plasmon is taken as the first energy at which ε₁ rises through zero with an ε₂ under 2, or under 5 if that zero is sharp. The strongest peak of energy loss can lie far higher. Over 8 eV ε₁ often grazes zero, so the plasmon can be many eV wide, and another zero could have counted. Its energy hasn't been tested against measurement.", "The remaining notes are on the crystal's structure and ground state.", "Nd is calculated as trivalent, with its 4f electrons held in the core, so their moment and levels are left out. Its PAW file is pslibrary's, regenerated with an added f projector that was set by agreement with VASP."], "values": {"unscreened_plasma_energy_of_free_electrons_eV": 2.9, "least_unscreened_plasma_energy_over_polarisations_eV": 2.11, "polarisation_of_plasmon_and_onset": "along b", "lowest_plasmon_eV": 15.73, "interband_onset_eV": null, "reflectance_percent": {"450 nm": 49, "550 nm": 52, "633 nm": 53, "650 nm": 53}, "permittivity_at_633_nm": {"ε1": 6.6, "ε2": 24}, "interband_ε2": {"0.5 eV": 46, "0.75 eV": 29, "1 eV": 22, "1.25 eV": 21, "1.5 eV": 22, "2 eV": 24, "3 eV": 14, "5 eV": 9.4}, "colour_CIELAB": {"L*": 77, "a*": 2, "b*": 4, "C*": 4}, "sunlight_absorbed_by_an_opaque_piece_percent": 48, "daylight_through_a_10_nm_film_percent": 23, "width_of_hyperbolic_range_eV": 0.0, "absorption_of_a_small_sphere_in_water_um2_per_um3": {"400 to 700 nm": 13, "700 to 1350 nm": 4.8}, "mean_interband_ε2_from_800_to_2500_nm": 26}, "structure": {"origin_choice": 2, "cell": {"a": 6.514, "b": 9.114, "c": 9.968}, "sites": [["Nd", "8a", 0.125, 0.125, 0.125], ["Ru", "16g", 0.125, 0.125, 0.4883], ["B", "16f", 0.125, 0.4428, 0.125]], "relaxed_in": "r²SCAN", "starting_structure": "a calculated one from the Materials Project"}, "ground_state": {"method": "r²SCAN", "program": "our DFT code", "energy_above_hull_meV_per_atom": 0, "magnetic_order_without_4f_moments": "none"}, "notes_on_the_results": {"notes": ["The free electrons' plasma energy is 2.90 eV (2.1 along a, 3.3 along b and 3.1 along c). The plasmon is given for light polarised along b, where the crystal conducts best. That polarisation's ε₁ first rises through zero at 1.02 eV, but with an ε₂ of 17 that is too damped to count as a plasmon. The lowest zero that is sharp, or has little loss, is the plasmon at 15.73 eV.", "For light polarised along b, the ε₂ of the transitions between bands is already over 1 at 0.3 eV, the lowest energy that is looked at, so no onset is given. A clear window, in which it stays under 1 just above the plasmon, is looked for only where the plasmon lies under 5 eV.", "At 633 nm, depending on the polarisation, it reflects 56% along a, 54% along b and 51% along c, a contrast of 5 points.", "The absorption of a small sphere of it in water has no strong, clear peak between 0.5 and 5 eV, but rises to 47 μm² per μm³ by 5 eV. The sphere's plasmon needs ε₁ near −3.5 and a small ε₂.", "From 4.97 eV to 6.05 eV, ε₁ is negative for one polarisation and positive for another, and that is the widest of several such stretches. But to count as hyperbolic it has to be larger in size than ε₂ in both, and no such range is 0.05 eV wide. Within that stretch it comes nearest at 5.32 eV, where ε is 2.9 + 8.2i along a, −1.4 + 8.9i along b and −0.77 + 9.0i along c."]}, "run_times": {"this_property": ["Our DFT code, r²SCAN single point with independent-particle optics (10 atoms, 8×8×8 k-mesh, 76 empty bands): 32 min on 4 vCPUs (AMD EPYC)."]}}